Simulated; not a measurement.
{"formula": "La3Ga2Al3", "space_group": "Cmcm", "property": "Bader charges", "method": {"name": "r²SCAN, with Bader's analysis of the density", "program": "our DFT code", "known_error": "In our tests on over 100 crystals, our DFT code's and VASP's mean charges of an element differed by 0.01 e in the median, and by about 0.3 e at most, in perchlorates, where our DFT code's match a calculation with all the electrons."}, "notes": ["Sites are numbered by element in the order of the structure's list, and are given only where an element's atoms differ by 0.05 e or more.", "A Bader charge is not an oxidation state: in a salt it's usually smaller, and in an alloy it also counts how the atoms share the space.", "Our own script averages the atoms' charges, and gives any maximum of the density on a bond between two like atoms of a non-metal or metalloid to those atoms.", "Electrons between the atoms, as in an electride, count as an atom's unless the density has a maximum there."], "structure": {"cell": {"a": 4.314, "b": 11.82, "c": 16.337}, "sites": [["La", "4c", 0, 0.0521, 0.25], ["La", "8f", 0, 0.351, 0.0931], ["Ga", "8f", 0, 0.3542, 0.6176], ["Al", "4c", 0, 0.774, 0.25], ["Al", "8f", 0, 0.0748, 0.0554]], "relaxed_in": "r²SCAN", "starting_structure": "a calculated one from the Alexandria database"}, "values": {"mean_charges_e": {"La": 1.34, "Ga": -1.94, "Al": -0.05}, "charges_of_unlike_sites_e": {"La1": 1.27, "La2": 1.37, "Al1": -0.38, "Al2": 0.12}, "mean_basin_volumes_Å3": {"La": 25.9, "Ga": 31.1, "Al": 22.8}}, "ground_state": {"method": "r²SCAN", "program": "our DFT code", "energy_above_hull_meV_per_atom": 41, "magnetic_order": "none"}, "run_times": {"this_property": ["Our DFT code, r²SCAN single point with Bader charges (16 atoms, 216 k-points): 22 s on 16 vCPUs (AMD EPYC)."]}}